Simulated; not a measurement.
{"material": "amorphous SiO₂/largely crystalline HfO₂ with an oxide layer of Dy, at 10.9×10¹⁴ cations/cm²", "family": "thinner and thicker dipole layers between amorphous silica and largely crystalline hafnia", "design": {"dopant": "Dy", "codopant": null, "share": 50, "cations": 12}, "added_cations_1e14_per_cm2": {"Dy": 10.88}, "method": "Learned potentials made this structure. NEP89 quenched the two films, and PET-MAD relaxed them, and then, with every mass set to 25 u, melted the middle of the stack at 5000 K, held it at 3200 K for 4.5 ps, cooled it to 1400 K in 9 ps and then to 100 K, and relaxed it. r²SCAN in our DFT code at 500 eV (PAW, Γ point, dipole correction) then relaxed it for up to 12 steps, towards 0.12 eV/Å. Atoms tagged 0 stayed where the potentials put them, and those tagged 2 moved as one body. The undoped stacks' and crystalline oxides' values were calculated beforehand in our DFT code, with the same PAW files. A threshold shift is the vacuum step of a blank, which is the same stack with a layer of HfO₂, less this stack's. The learned potential is poor for open 4f shells, so it melted Y in place of Dy, and only the DFT relaxation tells the two apart. There Dy is trivalent, with its 4f electrons held in the core, so their levels are left out of the gap. The blank's layer has as many cations as this one. What HSE06 adds to the blank is taken from a blank with eight. No cell was tested for whether bonds still join the silica to the hafnia.", "check_against_measurements": "At this dose the method failed its check. With La, Al and Y, mean shifts from the blank were 0.37 V off, where predicting no shift gives 0.29, though the three came out in the measured order. From the stack with no layer, which wasn't the check's zero, they were 0.20 V off. The measured values were interpolated or scaled from other doses, and the other elements and quantities are unchecked at this one. Measured with Dy alone, in other stacks: about −0.25 V from a 1 nm cap, of which an unknown share reached the interface (Van Elshocht et al., Journal of Vacuum Science and Technology B 27, 209, 2009).", "limits": "There is no silicon channel, gate metal or fixed charge, and the layer was put at the interface by hand. The potentials have no explicit long-range electrostatics. PET-MAD's energies favour large dipoles more than r²SCAN's do, so it probably exaggerates differences between layers. The slab's free faces can set its gap. The melt's height is fixed by an assumed volume for each oxide, which the added thickness mostly repeats.", "note": "This is one small glass. Its step scatters from glass to glass by 0.6 to 1.2 V, depending on the layer, so only the mean of many is a prediction. A state's shares are as our DFT code divides it among the atoms, and another division would give other shares.", "caution": "Some of these results are doubtful; see the notes after them.", "zero_of_the_shifts": "The blank only adds HfO₂ to HfO₂, which should shift nothing, yet its vacuum step lies 0.41 ± 0.05 V from that of the stack with no layer, for an unknown cause. So the zero of these shifts is unsure by about that much, and those from the blank were mostly more negative than the measured ones.", "threshold_shift_of_all_cells_V": {"mean": -0.648, "standard_error": 0.07, "cells": 127, "mean_from_the_stack_with_no_layer": -0.243}, "r2SCAN": {"vacuum_step_hafnia_less_silica_eV": -1.601, "slab_gap_eV": 3.764, "highest_filled_state_shares": {"O": 0.95, "Si": 0.01, "Hf": 0.03, "Dy": 0.01}, "lowest_empty_state_shares": {"O": 0.45, "Si": 0.0, "Hf": 0.54, "Dy": 0.0}, "threshold_shift_V": -0.391, "largest_force_left_eV_per_angstrom": 0.071, "dopants": {"Dy": {"effective_coordination_number": 5.28, "oxygen_bond_angstrom": 2.28, "share_of_its_oxygens_on_Si": 0.44, "share_of_its_oxygens_on_Hf": 0.63}}, "Si_O_Si_bridges": 40, "oxygens_on_one_Si": 16, "O_O_bonds": 0}, "structure_from_the_learned_potentials": {"cell_angstrom": [10.5, 10.5, 31.0], "elements": "O O Si O Si Si Si O O O O Si O O O O O O O Si O Si O Si O Si Si O O Si O Si O O O O O Si O O Si O Si Si O O Si O O O O Si Si O O O Si O Si O O O O O O O O Si O Si Si O Hf O O Hf O Hf O O Hf O Hf O O O O O Hf Hf O O Hf O O O O Hf O O Hf O O O O O O O Hf Hf O O O O Hf O Hf O Hf Hf O O Hf Hf Hf O O Hf O O Hf O Hf O O O O Hf O Hf O O O O Dy Dy O Dy Dy O O O O Dy O O O O Dy Dy O O O O O O Dy Dy O Dy Dy O Dy O", "tags": "011100011011011010010101011011011011110001000101111110110001100010011101221111111222212112211211212112111122122121222221122211212222211122112121111111111111111111111111111111", "positions_angstrom": [[1.367, 3.552, 9.064], [0.907, 3.9, 13.948], [6.815, 4.977, 9.66], [5.287, 3.152, 12.467], [2.68, 0.043, 7.268], [1.785, 3.06, 7.567], [7.221, 2.867, 5.952], [8.017, 7.824, 17.809], [8.85, 8.658, 10.876], [1.906, 1.447, 7.5], [7.596, 6.893, 12.806], [6.2, 7.013, 12.014], [5.672, 4.278, 8.655], [2.582, 3.861, 15.943], [4.947, 6.793, 13.051], [3.459, 10.0, 8.614], [2.993, 1.993, 12.982], [0.466, 3.497, 6.642], [2.461, 7.602, 8.594], [1.552, 1.32, 12.38], [6.526, 1.433, 5.551], [8.396, 7.272, 16.324], [8.234, 2.994, 7.304], [7.408, 9.445, 10.594], [9.153, 5.465, 6.574], [6.148, 3.175, 13.827], [8.796, 0.683, 12.16], [6.089, 9.77, 6.785], [7.492, 0.411, 11.248], [3.644, 9.978, 11.736], [8.081, 5.749, 8.893], [10.418, 9.262, 10.82], [0.99, 2.485, 11.389], [5.876, 3.805, 6.165], [0.711, 1.056, 13.681], [0.637, 8.264, 11.83], [6.086, 6.0, 10.696], [1.9, 3.541, 10.581], [10.291, 7.312, 7.888], [7.688, 7.738, 7.363], [4.943, 3.433, 7.476], [3.679, 9.428, 13.224], [8.811, 6.591, 7.695], [9.366, 3.856, 6.422], [3.839, 0.305, 6.121], [3.684, 8.628, 10.762], [5.399, 0.698, 6.517], [3.459, 3.062, 10.616], [1.675, 4.917, 11.471], [8.676, 10.209, 13.44], [2.145, 0.105, 11.459], [0.559, 4.845, 12.691], [8.338, 3.738, 12.033], [5.242, 8.067, 8.575], [7.512, 3.854, 10.654], [0.499, 6.254, 13.528], [3.756, 8.474, 9.146], [8.5, 3.417, 5.033], [6.584, 8.789, 7.952], [4.646, 0.733, 11.38], [9.616, 4.701, 11.974], [1.533, 9.385, 6.972], [3.312, 3.668, 7.265], [7.314, 9.8, 9.001], [6.436, 1.691, 14.375], [0.505, 9.265, 9.365], [5.182, 1.82, 7.708], [0.151, 9.205, 15.838], [8.831, 2.254, 12.424], [4.145, 2.219, 11.838], [1.046, 8.33, 8.151], [10.129, 0.284, 11.31], [8.409, 9.541, 24.433], [4.911, 0.476, 25.96], [1.233, 5.314, 17.614], [1.097, 5.317, 15.537], [1.737, 6.865, 21.774], [4.764, 2.057, 22.214], [1.473, 4.172, 22.334], [4.834, 9.855, 22.228], [10.432, 3.723, 18.293], [10.157, 5.409, 24.152], [1.405, 4.29, 24.437], [3.159, 0.153, 24.148], [3.158, 5.4, 24.142], [9.516, 1.979, 18.651], [10.159, 0.158, 24.14], [10.178, 4.636, 20.106], [3.222, 1.457, 18.951], [6.659, 6.876, 25.534], [1.407, 0.475, 25.961], [3.466, 1.96, 20.871], [3.045, 5.285, 21.681], [1.404, 2.917, 25.911], [6.541, 10.17, 16.365], [1.863, 0.018, 19.2], [4.904, 2.918, 25.915], [6.407, 9.381, 18.184], [3.157, 2.874, 23.955], [10.118, 8.409, 20.006], [6.814, 10.02, 21.27], [8.406, 5.728, 25.967], [0.89, 8.529, 17.073], [4.927, 8.133, 17.678], [1.8, 2.866, 18.568], [1.422, 9.38, 22.251], [10.158, 8.131, 23.954], [6.658, 8.13, 23.95], [4.876, 6.766, 19.26], [10.159, 6.879, 25.539], [4.908, 5.727, 25.956], [3.423, 5.246, 19.762], [10.159, 2.882, 23.953], [8.44, 9.522, 22.243], [3.159, 6.873, 25.53], [3.158, 8.126, 23.946], [10.16, 1.625, 25.535], [6.66, 0.157, 24.143], [6.659, 1.623, 25.538], [3.2, 8.497, 21.708], [10.061, 1.701, 21.242], [8.41, 0.475, 25.961], [1.408, 9.54, 24.432], [3.159, 1.623, 25.539], [10.09, 3.508, 21.802], [4.8, 4.103, 22.288], [8.408, 8.17, 25.907], [3.118, 4.39, 17.817], [4.908, 8.168, 25.904], [8.41, 2.917, 25.909], [4.908, 4.285, 24.436], [6.659, 5.404, 24.145], [8.409, 4.292, 24.439], [4.585, 5.696, 17.482], [4.48, 2.863, 18.032], [10.199, 3.476, 16.225], [1.41, 8.169, 25.905], [4.91, 9.539, 24.432], [6.332, 1.559, 21.167], [10.406, 7.888, 21.846], [1.41, 5.728, 25.962], [7.253, 2.293, 16.873], [6.653, 2.878, 23.958], [7.706, 0.066, 19.444], [8.028, 4.31, 16.058], [8.76, 6.413, 19.428], [10.307, 0.276, 16.122], [7.444, 2.365, 19.005], [6.757, 6.096, 21.992], [4.49, 6.796, 21.743], [2.716, 6.505, 15.102], [6.279, 8.524, 11.274], [9.566, 6.151, 16.065], [2.385, 7.718, 13.252], [9.004, 8.616, 15.555], [8.766, 6.753, 21.604], [7.502, 4.043, 13.439], [0.802, 8.768, 14.447], [1.345, 1.976, 15.48], [4.939, 6.144, 15.25], [6.234, 8.45, 20.119], [7.098, 6.482, 15.762], [8.3, 4.23, 22.349], [3.338, 8.16, 19.765], [4.936, 0.276, 18.542], [3.005, 0.778, 16.705], [5.136, 1.514, 16.348], [10.208, 0.168, 19.767], [6.579, 5.82, 19.867], [9.395, 7.935, 13.233], [8.181, 0.582, 15.403], [8.422, 4.482, 18.164], [2.808, 9.123, 17.8], [5.592, 4.014, 15.102]]}, "structure_after_r2SCAN": {"cell_angstrom": [10.5, 10.5, 31.0], "elements": "O O Si O Si Si Si O O O O Si O O O O O O O Si O Si O Si O Si Si O O Si O Si O O O O O Si O O Si O Si Si O O Si O O O O Si Si O O O Si O Si O O O O O O O O Si O Si Si O Hf O O Hf O Hf O O Hf O Hf O O O O O Hf Hf O O Hf O O O O Hf O O Hf O O O O O O O Hf Hf O O O O Hf O Hf O Hf Hf O O Hf Hf Hf O O Hf O O Hf O Hf O O O O Hf O Hf O O O O Dy Dy O Dy Dy O O O O Dy O O O O Dy Dy O O O O O O Dy Dy O Dy Dy O Dy O", "tags": "011100011011011010010101011011011011110001000101111110110001100010011101221111111222212112211211212112111122122121222221122211212222211122112121111111111111111111111111111111", "positions_angstrom": [[1.367, 3.552, 9.064], [0.944, 3.863, 13.905], [6.82, 4.967, 9.66], [5.3, 3.113, 12.468], [2.68, 0.043, 7.268], [1.785, 3.06, 7.567], [7.221, 2.867, 5.952], [8.061, 7.729, 17.781], [8.855, 8.64, 10.873], [1.906, 1.447, 7.5], [7.609, 6.856, 12.789], [6.209, 6.99, 12.011], [5.672, 4.278, 8.655], [2.623, 3.79, 15.887], [4.951, 6.776, 13.042], [3.459, 10.0, 8.614], [2.997, 1.968, 12.968], [0.466, 3.497, 6.642], [2.461, 7.602, 8.594], [1.556, 1.302, 12.363], [6.526, 1.433, 5.551], [8.444, 7.182, 16.295], [8.234, 2.994, 7.304], [7.41, 9.427, 10.595], [9.153, 5.465, 6.574], [6.187, 3.137, 13.809], [8.809, 0.657, 12.163], [6.089, 9.77, 6.785], [7.495, 0.382, 11.268], [3.645, 9.959, 11.738], [8.081, 5.749, 8.893], [10.424, 9.242, 10.819], [1.004, 2.466, 11.368], [5.876, 3.805, 6.165], [0.703, 1.03, 13.655], [0.65, 8.238, 11.819], [6.083, 5.978, 10.695], [1.918, 3.526, 10.573], [10.291, 7.312, 7.888], [7.688, 7.738, 7.363], [4.943, 3.433, 7.476], [3.678, 9.411, 13.225], [8.811, 6.591, 7.695], [9.366, 3.856, 6.422], [3.839, 0.305, 6.121], [3.685, 8.613, 10.76], [5.399, 0.698, 6.517], [3.474, 3.038, 10.604], [1.697, 4.905, 11.454], [8.709, 10.175, 13.44], [2.15, 0.086, 11.447], [0.576, 4.819, 12.667], [8.358, 3.713, 12.008], [5.242, 8.067, 8.575], [7.525, 3.835, 10.633], [0.506, 6.22, 13.515], [3.756, 8.474, 9.146], [8.5, 3.417, 5.033], [6.584, 8.789, 7.952], [4.65, 0.707, 11.372], [9.639, 4.674, 11.942], [1.533, 9.385, 6.972], [3.312, 3.668, 7.265], [7.314, 9.8, 9.001], [6.509, 1.658, 14.352], [0.505, 9.265, 9.365], [5.182, 1.82, 7.708], [0.198, 9.12, 15.821], [8.852, 2.231, 12.401], [4.154, 2.193, 11.829], [1.046, 8.33, 8.151], [10.134, 0.264, 11.3], [8.44, 9.367, 24.383], [4.942, 0.302, 25.91], [1.268, 5.191, 17.58], [1.144, 5.251, 15.503], [1.773, 6.732, 21.699], [4.822, 1.908, 22.155], [1.503, 4.014, 22.278], [4.874, 9.723, 22.173], [10.494, 3.596, 18.229], [10.188, 5.234, 24.101], [1.436, 4.115, 24.387], [3.19, -0.021, 24.098], [3.189, 5.226, 24.092], [9.612, 1.803, 18.472], [10.19, -0.016, 24.09], [10.199, 4.474, 20.058], [3.275, 1.341, 18.884], [6.69, 6.702, 25.483], [1.438, 0.301, 25.911], [3.535, 1.84, 20.809], [3.07, 5.144, 21.635], [1.436, 2.743, 25.861], [6.625, 10.092, 16.324], [1.93, -0.104, 19.158], [4.935, 2.744, 25.865], [6.456, 9.27, 18.122], [3.188, 2.7, 23.905], [10.132, 8.279, 19.945], [6.874, 9.885, 21.202], [8.437, 5.554, 25.917], [0.917, 8.44, 17.066], [4.98, 8.023, 17.611], [1.849, 2.744, 18.515], [1.453, 9.243, 22.204], [10.189, 7.957, 23.904], [6.689, 7.956, 23.9], [4.907, 6.656, 19.223], [10.19, 6.704, 25.489], [4.939, 5.553, 25.906], [3.46, 5.118, 19.72], [10.19, 2.708, 23.903], [8.477, 9.347, 22.197], [3.19, 6.699, 25.48], [3.189, 7.952, 23.896], [10.191, 1.451, 25.485], [6.691, -0.017, 24.093], [6.69, 1.449, 25.488], [3.229, 8.357, 21.645], [9.923, 1.6, 21.087], [8.441, 0.301, 25.911], [1.439, 9.366, 24.382], [3.19, 1.449, 25.489], [10.098, 3.366, 21.75], [4.84, 3.964, 22.24], [8.439, 7.996, 25.856], [3.166, 4.279, 17.77], [4.939, 7.994, 25.854], [8.441, 2.743, 25.858], [4.939, 4.111, 24.386], [6.69, 5.23, 24.095], [8.44, 4.118, 24.388], [4.615, 5.598, 17.446], [4.507, 2.751, 17.965], [10.218, 3.375, 16.161], [1.442, 7.994, 25.855], [4.941, 9.365, 24.382], [6.384, 1.423, 21.108], [10.426, 7.774, 21.78], [1.442, 5.553, 25.912], [7.289, 2.204, 16.866], [6.684, 2.704, 23.907], [7.769, -0.071, 19.389], [8.065, 4.208, 16.039], [8.788, 6.274, 19.382], [10.372, 0.19, 16.101], [7.58, 2.236, 18.995], [6.79, 5.948, 21.956], [4.517, 6.664, 21.681], [2.747, 6.464, 15.087], [6.285, 8.498, 11.266], [9.608, 6.052, 16.076], [2.424, 7.663, 13.224], [9.062, 8.525, 15.529], [8.8, 6.61, 21.544], [7.526, 4.021, 13.411], [0.862, 8.704, 14.434], [1.397, 1.893, 15.463], [4.979, 6.081, 15.238], [6.255, 8.336, 20.062], [7.147, 6.39, 15.739], [8.32, 4.102, 22.301], [3.381, 8.053, 19.702], [4.989, 0.166, 18.465], [3.043, 0.659, 16.667], [5.201, 1.41, 16.32], [10.265, 0.032, 19.639], [6.621, 5.71, 19.82], [9.414, 7.905, 13.214], [8.255, 0.565, 15.406], [8.473, 4.335, 18.148], [2.872, 9.03, 17.719], [5.634, 3.963, 15.091]]}, "notes_on_the_results": {"known_limit": "Where our DFT code holds a lanthanide's 4f shell in the core, it uses pslibrary's PAW files with an added f projector. That projector was set by agreement with VASP, so a repeat in VASP isn't wholly independent. "}, "run_times": ["melt and quench of 2 cells with the learned potential PET-MAD, 64 runs (174 atoms): 2,479 to 5,408 s each on 4 vCPUs (AMD EPYC, Intel Xeon).", "r²SCAN relaxation in our DFT code, 127 runs (174 atoms): 151 to 1,354 s each on 16 vCPUs (AMD EPYC, Intel Xeon).", "HSE06 single point in our DFT code, 4 runs (174 atoms): 646 to 1,273 s each on 16 vCPUs (AMD EPYC, Intel Xeon)."]}